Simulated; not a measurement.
{"formula": "Cu2GaRuO4", "space_group": "P-3m1", "property": "Bader charges", "method": {"name": "r²SCAN, with Bader's analysis of the density", "program": "our DFT code", "known_error": "In our tests on over 100 crystals, our DFT code's and VASP's mean charges of an element differed by 0.01 e in the median, and by about 0.3 e at most, in perchlorates, where our DFT code's match a calculation with all the electrons."}, "notes": ["Sites are numbered by element in the order of the structure's list, and are given only where an element's atoms differ by 0.05 e or more.", "A Bader charge is not an oxidation state: in a salt it's usually smaller, and in an alloy it also counts how the atoms share the space.", "Our own script averages the atoms' charges, and gives any maximum of the density on a bond between two like atoms of a non-metal or metalloid to those atoms.", "The remaining notes are on the crystal's structure and ground state.", "r²SCAN binds monovalent Cu in oxides too weakly against divalent Cu and the metal, by about 0.1 eV for each Cu atom in our test against measurement. So it makes Cu₂O unstable against CuO and Cu, though the real one is stable.", "r²SCAN can choose the wrong magnetic order, or give one to a crystal that really has none."], "caution": "The crystal's structure or ground state is in some doubt; see the notes after the results.", "values": {"mean_charges_e": {"Cu": 0.59, "Ga": 1.99, "Ru": 1.49, "O": -1.17}, "charges_of_unlike_sites_e": {"O1": -1.29, "O2": -1.05}, "mean_basin_volumes_Å3": {"Cu": 14.3, "Ga": 7.0, "Ru": 11.3, "O": 10.6}}, "structure": {"cell": {"a": 2.977, "c": 11.647}, "sites": [["Cu", "2d", "1/3", "2/3", 0.2457], ["Ga", "1a", 0, 0, 0], ["Ru", "1b", 0, 0, 0.5], ["O", "2d", "1/3", "2/3", 0.0864], ["O", "2d", "1/3", "2/3", 0.403]], "relaxed_in": "r²SCAN", "starting_structure": "a calculated one from the Open Quantum Materials Database"}, "ground_state": {"method": "r²SCAN", "program": "our DFT code", "energy_above_hull_meV_per_atom": 70, "magnetic_order": "antiferromagnetic"}, "notes_on_the_results": {"notes": ["The remaining notes are on the crystal's structure and ground state.", "In its magnetic order, a distortion strains the crystal by up to 2.5% and shifts atoms by up to 0.07 Å, which is averaged out in the structure that is given.", "Without a U, the gap in r²SCAN of a compound with moments on an open d shell can be several times too narrow.", "The ground state leaves out spin–orbit coupling, which is strong on Ru, and can change or remove the moments, and with them the order and any gap."]}, "run_times": {"this_property": ["Our DFT code, r²SCAN single point with Bader charges (32 atoms, 576 k-points, spin-polarised): 3.5 min on 16 vCPUs (AMD EPYC)."]}}